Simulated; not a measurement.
{"fragment": "SiBr", "formula": "SiBr", "face": "C54-TiSi₂(131)", "about": "Part of a network of reactions for the thermal atomic layer deposition of TiSi2 on itself. The slab was cut from the crystal at rev-vdW-DF2's lattice (a = 4.805, b = 8.267, c = 8.541 Å), and is 7.5 Å thick, with its lowest 50% of atoms held and Si and Ti outermost. In rev-vdW-DF2 its surface energy is 10% above that of the lowest face that was tried, (111), at chemical potentials midway between those of the film's equilibria with its two neighbouring solids. In rev-vdW-DF2's tests of this slab with Cl, CO and an adatom, a finer k-mesh than the energies' moved an energy of adsorption by up to 0.01 eV (0.8%), a wider cell (where the site was the same) by 0.008 eV (0.5%), and more held layers by 0.01 eV (0.7%), where the percentages are of those energies' mean size. By rev-vdW-DF2's static energies this ending would take up more Si even at the film's Si-poor limit, so a lone fragment here binds to a face that would probably be partly covered. The film is taken to be this form of the crystal, though it may grow in another, or be amorphous.", "method": "Plane-wave PAW DFT. rev-vdW-DF2 made the structures and vibrations, from starts that learned potentials proposed, and r²SCAN+rVV10, optB88-vdW and RPBE are single points on those structures. optB88-vdW is close kin to rev-vdW-DF2, so their agreement shows little, and RPBE has no dispersion, so it binds large fragments too weakly. A star marks what is adsorbed. Each fragment is alone in its cell on a clean face, where a film that grows is crowded and rough. Energies are electronic, with no zero-point energy unless they say so. The slab is Ti24Si48, with its lowest 36 atoms held, in a cell of 1.11 nm² by 25 Å, with a dipole correction. Its k-mesh is 2×2 shifted for structures and 3×3 shifted for energies, which are extrapolated from a Gaussian smearing of 0.2 eV. Each energy had a search for lower electronic states. rev-vdW-DF2's also tested for a magnet, and the other methods have spin only where it found one. Free molecules and solids were relaxed in rev-vdW-DF2 too, in cells and meshes of their own, and each method has one cutoff for them and the slab. Atoms count as bonded within 1.22 times the sum of their covalent radii plus 0.1 Å, and hollows of different stacking aren't told apart. Wavenumbers are with the slab held still, so by the reduced mass the stretch of a bond to one of its atoms is too low, by up to about half where that atom is much the lighter.", "search": "The learned potential PET-MAD relaxed 40 starts, which were made by docking it at random sites. It then tried 16 changes to the lowest. Another learned potential relaxed 48 more starts. DFT relaxed 7 of the proposed structures.", "known_errors": ["Against 9 binding energies of H, O and small molecules on Ru, Rh and Ir, derived from measurements, the mean absolute error was 0.33 eV (29% of the mean size) in rev-vdW-DF2, 0.49 (43%) in r²SCAN+rVV10, 0.33 (29%) in optB88-vdW and 0.29 (25%) in RPBE. In rev-vdW-DF2, all of them were too strong. RPBE's error is mostly that of NH₃ and two alkanes, which it binds too weakly or not at all. In rev-vdW-DF2, 7 differences between them of over 0.2 eV (0.61 on average) were 25% off, and 100% had the right sign. So rev-vdW-DF2 missed our pass mark (0.2 eV and 25%, with differences under 50% off and 85% right in sign). Trends between faces are barely tested. No measured case had a halogen, a precursor or a large ligand, or was on Mo or a compound.", "A random 75 early fragments were searched again, about three times as hard and from another seed. In rev-vdW-DF2 that found a state over 0.1 eV lower (3% of a mean formation energy) in 6 of them, by at most 0.8 eV. The larger ones among them had had about 50 to 65 starts on PET-MAD, where later ones have 112."], "first_starts_that_became_something_else_on_PET-MAD": {"Br* + Si*": 24}, "formation_energy_eV": {"reaction": "SiH4(g) + HBr(g) → SiBr* + 2.5 H2(g)", "rev-vdW-DF2": -1.55, "r²SCAN+rVV10": -1.4, "optB88-vdW": -1.51, "RPBE": -0.84, "range": "0.71 eV, 54% of their mean size (0.15 eV without RPBE)", "signs": "agree"}, "in_rev-vdW-DF2": {"bonded": "Si to 1 Si and 2 Ti; Br to 1 Ti", "bonds_to_the_slab_Å": {"Si1–Si(s)": [2.41], "Si1–Ti(s)": [2.56, 3.04], "Br2–Ti(s)": [2.51]}, "own_bonds_Å": {"Si1–Br2": 2.51}, "bader_charge_e": -0.44, "bader_charges_e": {"Si1": 0.11, "Br2": -0.55}, "work_function_eV": {"clean": 4.38, "with_it": 4.57}, "d_band_centre_of_the_bonded_atoms_when_clean_eV": 1.09, "largest_move_of_a_slab_atom_Å": 0.09, "wavenumbers_cm-1": "42 72 116 150 206 263", "poses_and_their_eV_above_it_on_the_structures_mesh": [["Si to 1 Si and 2 Ti; Br to 1 Ti", 0.0], ["Si to 3 Si and 1 Ti", 0.29], ["Si to 2 Si and 1 Ti", 0.35]], "structure_Å": "Si1 0.00 0.00 1.77; Br2 -1.06 2.15 2.51; Ti(s) -0.39 -0.86 -0.61; Ti(s) -1.32 2.10 0.01; Si(s) 1.31 0.98 -0.01"}, "doubts": ["Some of these results are doubtful; see the notes after them."], "notes_on_the_results": {"doubts": ["In DFT 4 of its 7 starts didn't stay whole, and the lowest of those became Br* + Si*, so this minimum may be a high and short-lived one, whose energy is no guide to how strongly the face binds it."]}, "run_times": ["a search for a fragment's poses with the learned potential PET-MAD (74 atoms): 199 s on 16 vCPUs (Intel Xeon).", "relaxations with a learned potential, and not DFT (74 atoms): 4 s on one shared H100.", "rev-vdW-DF2 relaxation of a slab, 8 runs (72 to 74 atoms): 31 to 180 s each on 16 vCPUs (AMD EPYC, Intel Xeon).", "rev-vdW-DF2 single point on a slab, with a search for lower electronic states, 3 runs (72 to 74 atoms): 14 to 344 s each on 16 vCPUs (AMD EPYC).", "r²SCAN+rVV10 single point on a slab, with a search for lower electronic states, 2 runs (72 to 74 atoms): 104 to 120 s each on 16 vCPUs (AMD EPYC, Intel Xeon).", "optB88-vdW single point on a slab, with a search for lower electronic states, 2 runs (72 to 74 atoms): 31 to 83 s each on 16 vCPUs (AMD EPYC, Intel Xeon).", "RPBE single point on a slab, with a search for lower electronic states, 2 runs (72 to 74 atoms): 39 to 40 s each on 16 vCPUs (AMD EPYC, Intel Xeon).", "rev-vdW-DF2 force constants of an adsorbate by finite differences in the DFT code (74 atoms): 87 s on 16 vCPUs (AMD EPYC)."]}